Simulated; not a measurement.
{"formula": "Ba4IrBr4", "space_group": "C2/m", "property": "optical response and colour of a metal", "method": {"name": "r²SCAN+rVV10", "program": "dft", "known_error": "In our tests on 21 metals, its reflectance near 633 nm missed the measured one by 4 percentage points in the median, but by 19 to 28 in copper, TiN and AuAl₂, and in an earlier test by 38 in VN."}, "notes": ["The spectrum is that of independent particles, without local fields or spin–orbit coupling. The free electrons' damping isn't calculated, but taken as 0.1 eV. The transitions between bands are smeared by 0.1 eV, and their lifetimes, which would smooth peaks and dips, are left out.", "A reflectance is a flat surface's at normal incidence, and the colour is that of its mirror reflection in daylight. They and ε are means over polarisations. The film is free-standing and has that mean ε, and the sunlight is AM1.5G. The sphere is far smaller than the wavelength, and a value for a range is a mean over photon energy.", "The lowest plasmon is taken as the first energy at which ε₁ rises through zero with an ε₂ under 2, or under 5 if that zero is sharp. The strongest peak of energy loss can lie far higher."], "caution": "Some of these results are doubtful; see the notes after them.", "values": {"unscreened_plasma_energy_of_free_electrons_eV": 1.54, "least_unscreened_plasma_energy_over_polarisations_eV": 0.43, "polarisation_of_plasmon_and_onset": "in the direction in which the crystal conducts best", "lowest_plasmon_eV": 1.09, "interband_onset_eV": 1.58, "width_of_clear_window_above_plasmon_eV": 0.49, "reflectance_percent": {"450 nm": 25, "550 nm": 21, "633 nm": 18, "650 nm": 17}, "permittivity_at_633_nm": {"ε1": 6.0, "ε2": 1.1}, "interband_ε2": {"0.5 eV": 0.1, "0.75 eV": 3.4, "1 eV": 2.2, "1.25 eV": 1.2, "1.5 eV": 1.1, "2 eV": 1.1, "3 eV": 5.6, "5 eV": 3.0}, "colour_CIELAB": {"L*": 52, "a*": 2, "b*": -7, "C*": 8}, "sunlight_absorbed_by_an_opaque_piece_percent": 78, "daylight_through_a_10_nm_film_percent": 74, "width_of_hyperbolic_range_eV": 0.7, "absorption_of_a_small_sphere_in_water_um2_per_um3": {"400 to 700 nm": 7.6, "700 to 1350 nm": 4.4}, "mean_interband_ε2_from_800_to_2500_nm": 1.8}, "structure": {"cell": {"a": 16.222, "b": 4.721, "c": 9.038, "beta": 111.29}, "sites": [["Ba", "4i", 0.1597, 0, 0.2723], ["Ba", "4i", 0.4229, 0, 0.1569], ["Ir", "2a", 0, 0, 0], ["Br", "4i", 0.2347, 0, 0.8293], ["Br", "4i", 0.3872, 0, 0.5227]], "relaxed_in": "r²SCAN+rVV10", "starting_structure": "a calculated one from the Alexandria database"}, "ground_state": {"method": "r²SCAN+rVV10", "program": "dft", "energy_above_hull_meV_per_atom": 22, "magnetic_order": "none"}, "notes_on_the_results": {"notes": ["The free electrons' plasma energy is 1.54 eV (2.6 along b, 0.6 at 18° from a and 0.4 at 39° from c). The plasmon is given for light polarised in the direction in which the crystal conducts best. With the transitions between bands, the lowest plasmon lies at 1.09 eV, where that polarisation's ε₁ rises through zero and ε₂, with the free electrons' part, is 0.81.", "Up to 8 eV, the mean ε₂ of the transitions between bands has local peaks of 3.5 at 0.8 eV, 1.6 at 1.6 eV and 6.1 at 3.2 eV. For light polarised in the direction in which the crystal conducts best, the ε₂ of the transitions between bands first reaches 1 at 1.58 eV. It stays under 1 from the plasmon up to 1.58 eV, which is a clear window of 0.49 eV.", "At 633 nm, depending on the polarisation, the reflectance runs from 12 to 22%, a contrast of 9 points by the unrounded values.", "Between 0.5 and 5 eV, a small sphere of it in water absorbs with its most prominent peak at 0.86 eV, where its cross-section for each volume is 24 μm² per μm³ and ε is −3.3 + 1.4i for the polarisation that absorbs most. By 5 eV that cross-section has risen further, to 33. The sphere's plasmon needs ε₁ near −3.5 and a small ε₂.", "From 0.3 eV, the lowest energy that is looked at, to 1.00 eV the crystal is hyperbolic: ε₁ is negative for one polarisation and positive for another, and in both larger in size than ε₂. The loss matters least at 0.56 eV, where ε is −15 + 3.7i along b and 7.6 + 0.51i nearly perpendicular to the ab plane. Its upper end is set by the negative ε₁, and just beyond it ε is −0.93 + 1.0i along b.", "Its free electrons move almost only along one direction. Such a metal often opens a gap by a Peierls distortion, which needs a larger cell or less symmetry than the relaxation allows.", "The remaining notes are on the crystal's structure and ground state.", "The crystal's relaxation moved far from the starting structure."]}, "run_times": {"this_property": ["r²SCAN+rVV10 single point with independent-particle optics (9 atoms, 200 k-points, 100-point k-mesh for the optics, 154 bands, k·p interpolation between the k-points): 58 s on 16 vCPUs (Intel Xeon)."]}}